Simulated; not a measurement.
{"formula": "Li4CaBi2", "space_group": "R-3m", "property": "refractive index and optical absorption", "method": {"name": "r²SCAN by independent particles, moved to HSE06's gap, without excitons, local fields, phonons or spin–orbit coupling", "program": "dft", "known_error": "In our test on PbTe, whose gap spin–orbit coupling nearly closes, this method falsely made it a solar cell of 28% efficiency."}, "notes": ["The onsets share the error of HSE06's gap. In our tests on 56 compounds of Tl, Pb or Bi, HSE06 without spin–orbit coupling missed the measured gap by 0.5 eV on average, and was usually too wide.", "The remaining notes are on the crystal's structure and ground state.", "Without spin–orbit coupling, the gap in r²SCAN of a compound of Pb, Bi or Po can be far wider than the real one, as it is in PbTe and Bi₂Te₃.", "With spin–orbit coupling a gap in r²SCAN is usually too narrow, so it needn't be nearer the real one than the gap without."], "caution": "Some of these results are doubtful; see the notes after them.", "structure": {"cell": {"a": 4.763, "c": 24.786}, "sites": [["Li", "6c", 0, 0, 0.1358], ["Li", "6c", 0, 0, 0.4213], ["Ca", "3a", 0, 0, 0], ["Bi", "6c", 0, 0, 0.2528]], "relaxed_in": "r²SCAN", "starting_structure": "a calculated one from the Alexandria database"}, "values": {"refractive_index_at_long_wavelengths": 3.16, "electronic_permittivity": 9.98, "refractive_index_at_589_nm": 4.33, "refractive_index_at_589_nm_by_polarisation": {"across c": 4.24, "along c": 4.51}, "birefringence_at_long_wavelengths": 0.064, "birefringence_at_589_nm": 0.268, "abbe_number": null, "onset_of_direct_absorption_at_1_per_μm_eV": 1.58, "onset_above_band_gap_eV": 0.57, "onset_of_direct_absorption_at_10_per_μm_eV": 2.16, "direct_absorption_at_589_nm_per_μm": 7.8, "efficiency_of_an_ideal_solar_cell_0.5_μm_thick_by_direct_absorption_percent": 17.6}, "ground_state": {"method": "r²SCAN", "program": "dft", "energy_above_hull_meV_per_atom": 9, "magnetic_order": "none"}, "notes_on_the_results": {"notes": ["Spin–orbit coupling takes much of HSE06's gap, so this spectrum, which lacks it, may be far from the real one.", "Every transition is moved down by 0.05 eV, which makes the least direct gap 1.43 eV, as in HSE06. The band gap in HSE06 is 1.01 eV, and without phonons nothing is absorbed between the two.", "The transition across r²SCAN's least direct gap, at Γ, is allowed: its Kane energy 2|p|²/m is 6.65 eV, as a mean over polarisations (10 across c and 0.00 along c). That is summed over the 2 transitions within about 0.03 eV of the lowest. Another strong transition lies only 0.13 eV higher, and isn't counted.", "The polarisations' onsets lie close together: their spread, from where one reaches 1 per μm to where all do, is 0.05 eV.", "Up to 8 eV, the mean ε₂, smoothed by 0.1 eV, has peaks of 21 at 2.6 eV and 17 at 3.6 eV.", "Light of 589 nm lies above the direct gap, so the index there is the real part of a complex one, which we haven't tested and which can change fast with the wavelength. The mean index rises by 0.5370 from 656 to 486 nm, for an Abbe number of 6.2, which doesn't count, since the crystal absorbs at or near those wavelengths.", "Sunlight (AM1.5G) offers 47.7 mA/cm² above the band gap of 1.01 eV, of which a film 500 nm thick on a mirror, with no reflection at its front, absorbs 27.1 by direct transitions. With only the radiative loss of a perfect absorber with that gap, a film's efficiency would be 17.6%. With so indirect a gap a real film also absorbs with a phonon's help, as silicon does, and could be far more efficient.", "Spin–orbit coupling, which is left out, narrows the least direct gap by 0.62 eV, and may move the onsets by as much. The absorption at 589 nm could then be much stronger. A solar cell's efficiency could be far from this one."]}, "run_times": {"this_property": ["HSE06 single point with band energies (7 atoms, 108 k-points, bands at 1 k-point): 11 s on 16 vCPUs (Intel Xeon).", "r²SCAN single point with independent-particle optics (7 atoms, 242 k-points, 121-point k-mesh for the optics, 62 bands, k·p interpolation between the k-points): 28 s on 4 vCPUs (Intel Xeon).", "r²SCAN single point with independent-particle optics (7 atoms, 242 k-points, 1 k-point for the optics, 16 empty bands): 8 s on 4 vCPUs (Intel Xeon).", "Together these used 5.3 vCPU-minutes."]}}